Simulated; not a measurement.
{"film": "amorphous Ga–Zn oxide (Ga:Zn = 1:1)", "defect": "one F in place of an O", "series": "F atoms in place of O in amorphous Ga–Zn oxide (Ga:Zn = 1:1), from site to site", "method": "Plane-wave PAW DFT in our DFT code, at the one k-point (¼, ¼, ¼) and at the film's own fixed lattice. r²SCAN found the structures, with the middle of a smooth cutoff at 330 eV in the searches and then at 540 eV. HSE06, DD-PBE0 and HISS are single points at those structures, at 510 eV. DD-PBE0 has 1/ε∞ = 0.306 of exact exchange, by the film's calculated ε∞, and HISS is a double range-separated hybrid. An even number of electrons was relaxed without spin, and then tested for a lower magnetic state in r²SCAN, but not in the hybrids. \"HSE06, relaxed\" is no single point, but has each structure converged again in HSE06. At each charge DFT relaxed starting structures about the site. Where a first round of those gave a form of the wanted sort, with an even number of electrons, a learned potential proposed more. The lowest form of that sort was taken, which needn't be the lowest in the cell. Where hops were searched, it then settled, step by step, into any lower minimum that it reaches with its charge kept, either over less than 0.2 eV or, if that minimum is no hop away, by a way no higher than its lowest hop. The film wasn't annealed about it. At +1 it's the ion F⁻ at the chosen O's site, or within 2.5 Å of it. At −1, r²SCAN searched for a form that traps two further electrons on metals, of which one lies within 4.2 Å of that site or of the ion. Where there is none, or the level (+1/−1) lies over the conduction edge, it's a shallow donor as far as this search shows, and any such trap is at most metastable. Its starts had the ion at or beside its site, so that form and level are for an ion that has had no time to diffuse away. Parting into a neutral vacancy and a distant ion is often lower, and is estimated apart, where both were calculated. That adds the vacancy's formation energy to that of the added ion that is its cell's lowest in r²SCAN, with no interaction or barrier. Charge 0 wasn't searched, since all three traps of one electron that we tested gave it to the band in a larger cell. A formation energy has the Fermi level at the same method's conduction edge, counts F from ½F₂ and O from ½O₂ at rest, and has Kumagai and Oba's correction for a charge's images. A level (q/q′) is the Fermi level at which those charges' lowest forms tie. Unless they say otherwise, levels are counted from the same method's conduction edge in the perfect cell, with its atoms at rest, so a positive one is in the band. The valence edge is that cell's highest filled level, and a level under it means that the holes would rather be in the band. Two charges' forms may lie at different places, and what is calculated from both then includes the energy of that move. The edges are from a 2×2×2 mesh through Γ. Electrons that spread over more than a quarter of the atoms are the band's, and give no value. Atoms' charges and spins, lengths and harmonic wavenumbers are r²SCAN's, the last with all but the defect's own atoms held. A free energy adds the ideal gases, those atoms' modes and an O₂'s spin states, less the chosen O's three modes for each O of the film that those atoms include or replace, and no other change in the film's vibrations or edges. To see whether the glass itself had relaxed, each of r²SCAN's forms was undone and relaxed, which can miss a gain. A form one hop away wasn't, and may include one. It's the end of a hop that was recorded, and others may end lower. In, Ga and Zn count as bonded to O, F or N within 2.65, 2.35 and 2.5 Å, and to Cl within 0.35 more. Two anions are bonded within 2.1 Å, or 2.3 with Cl. A metal's count of O leaves out an added O₂. Its bond to O is broken or made if it passes that length by 0.15 Å on both sides. Coordinates are in Å from the middle of the defect's anions, or from the O that has most of a lone hole, as are a form's distances to the chosen site and to other forms. The film's change leaves out any atom that is added or taken out, with its bonds.", "film's_making": "The film is modelled by 8 cubic, periodic and stoichiometric cells of 162 atoms, with no surface and no hydrogen of their own. A learned potential cooled each from a melt, at 10 K/ps from 1,900 to 700 K, at no pressure. r²SCAN relaxed the cells to zero pressure, though a cube keeps a shear stress of about 1 GPa, and aged them: it put a vacancy (neutral, and +2) or a proton at each O, or a hydride beside each metal atom, relaxed, undid that and relaxed again, and kept any form that was over 0.04 eV lower with no O–O or metal–metal bond. A wider search can still find lower ones. A sputtered or ALD film isn't made so, and its structure may differ.", "known_errors": "At 30 sites of ten such defects in three compositions, r²SCAN's search was repeated with up to twice the starts and other random shakes. Of their 55 forms, 51 kept their energy within 0.05 eV. The other four differed by 0.3 to 0.5 eV (20 to 35% of r²SCAN's mean gap), two each way, so a search can miss a lower form. The two that fell were among the five traps beside F or Cl, so the level (+1/−1) may well be too high, there by 0.15 eV. In cells four times as large, relaxed again in r²SCAN at the lower cutoff and with no new search, 55 formation energies moved by 0.13 eV, and 39 levels by 0.12 (root mean squares; both about 9% of that gap). Those of charged added O, of two holes and of two trapped electrons moved by up to 0.5. At the same structures, 16 r²SCAN levels differed in VASP by 0.04 eV, and 47 formation energies by 0.08 (root mean squares; 3 and 6% of that gap). From each method's conduction edge, 27 two-electron levels of added O, and of N, F or Cl in an O's place, lay on average 0.60 eV higher in r²SCAN than in the RPA with G₀W₀'s edge, and 0.42 higher in HSE06 (20 and 14% of G₀W₀'s gap). DD-PBE0's and HISS's differed from the RPA's by 2 and 4% of it (root mean squares).", "lab_check": "No energy or level of this defect in an amorphous film was compared with a measurement, so those and their trends with composition are unchecked. In crystals, the enthalpies of making ZnF₂ and GaF₃ from their metals' oxides and F₂, with O₂ given off, were compared with measured ones, at 298 K and with r²SCAN's harmonic modes. HSE06's were 2.5% off (0.05 eV for each F; a root mean square), within our bar of 0.2 eV, r²SCAN's and DD-PBE0's 3%, and HISS's 6%. In crystalline In₂O₃ and ZnO, r²SCAN's search found no form that traps further electrons. That agrees with measured films of In₂O₃ and (Mg,Zn)O, in which F is a shallow donor, though most of their F gives no carrier. HSE06's gap of amorphous InGaZnO₄ is 21% under measured ones, and DD-PBE0's and HISS's are 8 to 9% over.", "cell": {"atoms": "Ga36 Zn36 O90", "side_Å": 12.7, "film's_density_g/cm³": 5.17}, "site": "cell 5, site 101 (Ga2Zn), an O that was chosen at random, apart from its cell's others", "that_O_in_the_perfect_film": {"its_metals_(and_how_many_O_each_has)": "Ga at 1.84 Å (4 O), Ga at 1.89 Å (4 O), Zn at 1.91 Å (3 O)", "Bader_charge_e": -1.28, "electron's_potential_energy_over_the_mean_at_O_eV": -0.46, "atoms_within_3.5_Å_of_it_xyz": "O 0.00 0.00 0.00; Ga 0.15 1.04 1.51; Ga -1.29 0.76 -1.15; Zn -0.04 -1.91 0.13; O -1.47 -0.70 -2.30; O -2.75 0.63 -0.01; O -1.00 2.52 1.26; O 1.11 1.24 -2.56; O -0.77 0.39 2.94; O 1.81 1.60 1.98; O 1.51 -2.96 0.49; O -1.42 2.49 -1.86"}, "cell's_gap_eV": {"r²SCAN": 1.92, "HSE06": 3.17, "DD-PBE0": 4.44, "HISS": 4.1, "HSE06, relaxed": 3.19}, "calculated_static_permittivity_in_the_correction": 10.8, "charges": [{"charge": "+1", "starting_structures": "26", "it_is": "a fluoride ion", "its_anions": [{"atom": "F", "its_metals_(and_how_many_O_each_has)": "Ga at 1.87 Å (3 O), Ga at 1.93 Å (3 O)", "Bader_charge_e": -0.76}], "from_the_chosen_site_Å": 0.37, "film's_change": {"furthest_move": "Zn by 3.45 Å", "move_over_0.5_Å": "3 Zn, 1 Ga and 2 O", "bonds_broken": "1 Ga–O and 4 Zn–O", "bonds_made": "1 Ga–O and 4 Zn–O"}, "atoms_within_3.5_Å_xyz": "F 0.00 0.00 0.00; Ga 0.07 0.85 1.67; Ga -1.49 0.47 -1.13; O -2.77 0.26 0.14; O -1.51 -1.03 -2.18; O -1.09 2.26 1.36; O 1.09 0.90 -2.49; O 1.77 1.24 2.08; O -0.85 0.06 2.99; O -1.50 2.19 -1.80; O 1.16 3.03 -0.22; Zn 0.67 2.75 -2.05", "its_own_atoms'_wavenumbers_cm⁻¹": [462, 349, 177], "formation_energy_eV": {"r²SCAN": -0.37, "HSE06": -0.08, "DD-PBE0": 0.37, "HISS": 0.15, "HSE06, relaxed": -0.06}, "of_which_the_images'_correction_in_r²SCAN_eV": 0.09, "to_add_for_a_free_energy_eV": {"against": "1 bar of F₂ and 0.2 bar of O₂"}}, {"charge": "−1", "starting_structures": "40, of which 13 shared their charge with a band, or had no bond to hold it", "it_is": "a fluoride ion, with two electrons trapped near it", "its_anions": [{"atom": "F", "its_metals_(and_how_many_O_each_has)": "Ga at 1.86 Å (3 O), Ga at 1.93 Å (2 O)", "Bader_charge_e": -0.79}], "trapped_electrons": {"of_the_highest_filled_level": "Zn with 2 O has 22% (and gains 0.66 e), Ga with 2 O has 16% (and gains 0.55 e)", "closest_of_those_metals": "Zn–Ga at 2.28 Å, against 3.26 in the perfect film"}, "from_the_chosen_site_Å": 0.79, "film's_change": {"furthest_move": "Zn by 1.84 Å", "move_over_0.5_Å": "2 Zn, 1 Ga and 4 O", "bonds_broken": "1 Ga–O and 3 Zn–O", "bonds_made": "4 Zn–O"}, "atoms_within_3.5_Å_xyz": "F 0.00 0.00 0.00; Ga -1.50 0.08 -1.10; Ga 0.60 -0.37 1.80; O 1.09 0.47 -2.43; O -2.77 -0.16 0.19; O -1.51 1.80 -1.76; O -1.23 2.03 1.75; O 1.16 2.72 -0.18; O 1.75 1.00 2.18; O -1.49 -1.47 -2.11; Zn 0.63 2.32 -1.97; O -0.80 -0.31 3.01; Zn 1.24 -2.54 1.61; Zn 2.70 1.85 0.62; Ga -2.83 1.19 1.45; Ga -0.15 3.28 0.95", "its_own_atoms'_wavenumbers_cm⁻¹": [502, 265, 158], "trapped_electrons'_Kohn–Sham_level_from_the_conduction_edge_eV": {"r²SCAN": -1.34, "HSE06": -2.17, "DD-PBE0": -3.32, "HISS": -2.84, "HSE06, relaxed": -2.16}, "formation_energy_eV": {"r²SCAN": 0.38, "HSE06": 0.18, "DD-PBE0": -0.35, "HISS": -0.18, "HSE06, relaxed": 0.16}, "of_which_the_images'_correction_in_r²SCAN_eV": 0.11, "to_add_for_a_free_energy_eV": {"against": "1 bar of F₂ and 0.2 bar of O₂"}}], "between_the_charges'_forms_in_r²SCAN_Å": {"+1 and −1": 0.4}, "levels_from_the_conduction_edge_eV": {"(+1/−1)": {"r²SCAN": 0.37, "HSE06": 0.13, "DD-PBE0": -0.36, "HISS": -0.16, "HSE06, relaxed": 0.11}}, "stablest_of_these_charges_at_the_conduction_edge,_before_any_hop": {"r²SCAN": "+1", "HSE06": "+1", "DD-PBE0": "−1", "HISS": "−1", "HSE06, relaxed": "+1"}, "those_methods_agree_on_it": false, "formation_energy_of_this_site's_bare_vacancy,_before_any_settling_elsewhere,_by_charge_eV": {"+2": {"r²SCAN": 4.68, "HSE06": 5.14, "DD-PBE0": 6.25, "HISS": 6.21, "HSE06, relaxed": 5.17}, "0": {"r²SCAN": 3.82, "HSE06": 3.7, "DD-PBE0": 3.82, "HISS": 4.12, "HSE06, relaxed": 3.7}}, "energy_of_filling_it_from_½F₂,_with_electrons_at_the_conduction_edge_eV": {"from charge 0 to +1": {"r²SCAN": -4.19, "HSE06": -3.79, "DD-PBE0": -3.45, "HISS": -3.98, "HSE06, relaxed": -3.76}, "from charge +2 to +1": {"r²SCAN": -5.05, "HSE06": -5.23, "DD-PBE0": -5.88, "HISS": -6.06, "HSE06, relaxed": -5.24}}, "if_it_parts_into_that_vacancy_and_a_distant_ion": {"added_ions_compared_in_this_cell": 2, "formation_energy_of_the_lowest_at_−1_eV": {"r²SCAN": -3.64, "HSE06": -3.72, "DD-PBE0": -4.34, "HISS": -4.38, "HSE06, relaxed": -3.73}, "its_sum_with_the_neutral_vacancy's_eV": {"r²SCAN": 0.18, "HSE06": -0.02, "DD-PBE0": -0.52, "HISS": -0.25, "HSE06, relaxed": -0.04}, "that_sum_over_the_searched_form_at_−1_eV": {"r²SCAN": -0.19, "HSE06": -0.19, "DD-PBE0": -0.17, "HISS": -0.07, "HSE06, relaxed": -0.19}, "level_(+1/−1)_with_that_sum,_from_the_conduction_edge_eV": {"r²SCAN": 0.27, "HSE06": 0.03, "DD-PBE0": -0.44, "HISS": -0.2, "HSE06, relaxed": 0.01}}, "notes": ["At charge +1, this is the form into which it settled while its hops were searched, 0.08 eV under the first search's lowest in r²SCAN. ", "At charge +1, the film doesn't go back once the defect is undone, but in r²SCAN stays 0.52 eV over where it began.", "At charge −1, the film doesn't go back once the defect is undone, but in r²SCAN stays 0.15 eV over where it began.", "In r²SCAN, HSE06 and relaxed HSE06 it's a shallow donor here, unless the ion can leave its site behind, and this form at −1 is at most metastable."], "note_on_the_runs": "A run of rough relaxations has up to four, with the time of all and the steps of the longest.", "run_times": ["rough r²SCAN relaxations of a search, in our DFT code, 42 runs (162 atoms): 54 to 2,980 s each on 4 vCPUs (AMD EPYC, Intel Xeon).", "relaxations with a learned potential, and not DFT (162 atoms): 6 s on one shared H100.", "r²SCAN relaxation and single point, in our DFT code, 7 runs (162 atoms): 161 to 364 s each on 8 vCPUs (AMD EPYC, Intel Xeon).", "single points in HSE06, DD-PBE0, HISS, with the search for lower states, in our DFT code, 4 runs (162 atoms): 40 to 58 s each on one H100.", "HSE06 relaxation and single point, in our DFT code, 4 runs (162 atoms): 22 to 30 s each on one H100.", "r²SCAN force constants by finite differences, in our DFT code, 4 runs (162 atoms): 139 to 264 s each on 8 vCPUs (AMD EPYC, Intel Xeon).", "the molecule F₂ in each method, with its modes, in our DFT code (2 atoms): 326 s on 8 vCPUs (Intel Xeon).", "the molecule O₂ in each method, in our DFT code (2 atoms): 79 s on one H200.", "single points in r²SCAN, HSE06, DD-PBE0, HISS, with the search for lower states, in our DFT code (162 atoms): 117 s on one H100.", "single points in HSE06, with the search for lower states, in our DFT code (162 atoms): 39 s on one H100."]}